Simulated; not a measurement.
{"fragment": "SiHI2", "formula": "SiHI2", "covered_by": "I*, 6 in the cell, or 5.1 a nm²", "face": "CoSi(100)", "about": "Part of a network of reactions for the thermal atomic layer deposition of CoSi on itself. The slab was cut from the crystal at rev-vdW-DF2's lattice (a = 4.419 Å), and is 7.5 Å thick, with its lowest 50% of atoms held and Co and Si outermost. In rev-vdW-DF2 it had the lowest surface energy, by only 1 to 3%, of 29 endings of 6 low-index faces that aren't polar, each in its smallest cell, at chemical potentials midway between those of the film's equilibria with its two neighbouring solids. In rev-vdW-DF2's tests of this slab with Cl, CO and an adatom, a finer k-mesh than the energies' moved an energy of adsorption by up to 0.008 eV (0.5%), a wider cell (where the site was the same) by 0.005 eV (0.3%), and more held layers by 0.01 eV (0.7%), where the percentages are of those energies' mean size. The clean slab has no moment in rev-vdW-DF2, but r²SCAN+rVV10 has a magnetic state that is 20 meV an atom lower, which isn't used.", "method": "Plane-wave PAW DFT in our DFT code. rev-vdW-DF2 made the structures and vibrations, from starts that learned potentials proposed, and r²SCAN+rVV10, optB88-vdW and RPBE are single points on those structures. optB88-vdW is close kin to rev-vdW-DF2, so their agreement shows little. RPBE has no dispersion, so it binds large fragments too weakly, to the slab and to each other. A star marks what is adsorbed. Energies are electronic, with no zero-point energy unless they say so. PET-MAD ran with D3 dispersion. The slab is Co48Si48, with its lowest 48 atoms held, in a cell of 1.17 nm² by 25 Å, with a dipole correction. Its k-mesh is 2×2 shifted for structures and 3×3 for energies, which are extrapolated from a Gaussian smearing of 0.2 eV. Each energy had a search for lower electronic states. rev-vdW-DF2's also tested for a magnet, and the other methods have spin only where it found one. In a bond or a structure the slab's atoms are marked (s) and the layer's (l), and z is from the slab's highest atom under the layer alone. Atoms count as bonded within 1.22 times the sum of their covalent radii plus 0.1 Å, and hollows of different stacking aren't told apart. Wavenumbers are with the slab held still, so by the reduced mass the stretch of a bond to one of its atoms is too low, by up to about half where that atom is much the lighter. The layer is held still too, so the stretch of a heavy atom's bond to one of its light atoms can be several times too low. The layer's copies are spectators, and whatever the equation names is added to them. Every structure has that same count, which stay whole on the slab but are arranged anew, and its energy is taken against the layer alone, as its own search arranged it, which needn't be the lowest way. What is added can squeeze the spectators into the rest of a small cell, which can cost more than on a wide face at this coverage. Only a metal atom that is added, bare or in a complex, may bond to spectators, and not if one of its ligands is their like. Any other bond to one counts as another species, and so as another step. Whether such a layer would form, or last at a process's temperature, isn't tested here.", "the_layer_alone_in_rev-vdW-DF2": {"copies_by_their_bonds": {"I to 1 Co and 1 Si": 6}}, "known_errors": ["Against 9 binding energies of H, O and small molecules on Ru, Rh and Ir, derived from measurements, the mean absolute error was 0.33 eV (29% of the mean size) in rev-vdW-DF2, 0.49 (43%) in r²SCAN+rVV10, 0.33 (29%) in optB88-vdW and 0.29 (25%) in RPBE. In rev-vdW-DF2, all of them were too strong. RPBE's error is mostly that of NH₃ and two alkanes, which it binds too weakly or not at all. In rev-vdW-DF2, 7 differences between them of over 0.2 eV (0.61 on average) were 25% off, and 100% had the right sign. So rev-vdW-DF2 missed our pass mark (0.2 eV and 25%, with differences under 50% off and 85% right in sign). Trends between faces are barely tested. No measured case had a halogen, a precursor or a large ligand, or was on Mo or a compound.", "That check is of clean faces. Among spectators only two values were checked, water's binding among O on Ru and CO's barrier to burning among O on Rh (with 0.44 of a layer, against the measured 0.5), and the mean absolute error was 0.18 eV (20% of the mean size) in rev-vdW-DF2, 0.33 (37%) in r²SCAN+rVV10, 0.18 (21%) in optB88-vdW and 0.27 (30%) in RPBE. These are too few for a pass.", "A lower arrangement may exist. A fragment that is no step's reactant has seldom had such a start.", "Of 161 random states and tops on covered faces, a search twice as long from another seed found one lower by over 0.1 eV for 29 (18%), by 1.12 eV at most, and only a higher one for 25. It found one for 1 of the 2 that had none.", "In 14 random cases with no spin in the narrower cells, VASP's r²SCAN+rVV10 gave the saddles' heights over their two ends within 0.008 eV of this program's on average (1.0% of their mean size), and 0.04 eV at worst."], "search": "The learned potential PET-MAD relaxed 68 starts, and then 32 changes to the lowest. Some were set aside, as it bonded to a spectator (21 starts); two spectators came within bonding distance (8 starts); it broke up (7 starts). Another learned potential relaxed the lowest again. DFT relaxed 5 of the proposed structures.", "reaction": "2 HI(g) + SiH4(g) → SiHI2* + 2.5 H2(g)", "its_energy_eV": {"covered": {"rev-vdW-DF2": -1.44, "r²SCAN+rVV10": -1.42, "optB88-vdW": -1.42, "RPBE": 0.34, "range": "1.78 eV, 154% of their mean size (0.02 eV without RPBE)", "signs": "differ, but only by RPBE's"}, "clean": {"rev-vdW-DF2": -3.84, "r²SCAN+rVV10": -4.13, "optB88-vdW": -3.66, "RPBE": -2.48}}, "rise_from_the_clean_face_eV": {"rev-vdW-DF2": 2.41, "r²SCAN+rVV10": 2.71, "optB88-vdW": 2.24, "RPBE": 2.82, "range": "0.58 eV, 23% of their mean size (0.47 eV without RPBE)", "signs": "agree"}, "in_rev-vdW-DF2": {"bonded": "Si to 1 Co and 1 Si", "bonded_on_the_clean_face": "I to 1 Co and 1 Si; Si to 2 Co and 3 Si; H to 1 Co; I to 1 Co", "bonds_to_the_slab_Å": {"Si2–Co(s)": [2.29], "Si2–Si(s)": [2.78]}, "own_bonds_Å": {"I1–Si2": 2.53, "Si2–H3": 1.51, "Si2–I4": 2.5}, "bader_charge_e": -0.06, "bader_charges_e": {"I1": -0.43, "Si2": 1.45, "H3": -0.62, "I4": -0.46}, "work_function_eV": {"the_layer_alone": 5.25, "with_it": 5.32}, "wavenumbers_cm-1": "28 38 48 52 62 103 239 317 330 644 718 2045", "to_the_nearest_spectators_Å": ["Si2–I(l) 3.27", "I1–I(l) 3.85", "I1–I(l) 3.95"], "structure_Å": "I1 0.00 0.00 3.46; Si2 -0.65 2.09 2.19; H3 -2.15 2.04 2.23; I4 -0.20 3.97 3.78; Si(s) -1.72 3.29 -0.08; Co(s) 0.42 2.25 0.17; I(l) 2.59 2.17 1.76; I(l) -3.62 -0.64 2.30; I(l) -0.48 -3.75 2.31"}, "run_times": ["a search for a fragment's layers with the learned potential PET-MAD (108 atoms): 1,968 s on 16 vCPUs (AMD EPYC).", "anneals by molecular dynamics, and relaxations with a learned potential, and not DFT (102 atoms): 133 s on one shared H100.", "relaxations with a learned potential, and not DFT, 2 runs (102 to 106 atoms): 1 to 2 s each on one shared H100.", "rev-vdW-DF2 relaxation of a slab in our DFT code, 10 runs (102 to 106 atoms): 78 to 211 s each on 16 vCPUs (AMD EPYC, Intel Xeon).", "rev-vdW-DF2 single point on a slab in our DFT code, with a search for lower electronic states, 5 runs (102 to 106 atoms): 61 to 1,410 s each on 16 vCPUs (AMD EPYC, Intel Xeon).", "a search for a fragment's poses with the learned potential PET-MAD (100 atoms): 1,032 s on 16 vCPUs (AMD EPYC).", "a search for a fragment's poses among spectators with the learned potential PET-MAD (106 atoms): 325 s on 16 vCPUs (AMD EPYC).", "r²SCAN+rVV10 single point on a slab in our DFT code, with a search for lower electronic states, 2 runs (102 to 106 atoms): 188 to 683 s each on 16 vCPUs (AMD EPYC, Intel Xeon).", "optB88-vdW single point on a slab in our DFT code, with a search for lower electronic states, 2 runs (102 to 106 atoms): 42 to 50 s each on 16 vCPUs (AMD EPYC).", "RPBE single point on a slab in our DFT code, with a search for lower electronic states, 2 runs (102 to 106 atoms): 47 to 75 s each on 16 vCPUs (AMD EPYC, Intel Xeon).", "rev-vdW-DF2 force constants of an adsorbate by finite differences in our DFT code (106 atoms): 338 s on 16 vCPUs (AMD EPYC)."]}